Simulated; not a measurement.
{"formula": "Sc2Ru3Zn", "space_group": "R-3m", "property": "optical response and colour of a metal", "method": {"name": "r²SCAN", "program": "dft", "known_error": "In our tests on 21 metals, its reflectance near 633 nm missed the measured one by 4 percentage points in the median, but by 19 to 28 in copper, TiN and AuAl₂, and in an earlier test by 38 in VN."}, "notes": ["The spectrum is that of independent particles, without local fields or spin–orbit coupling. The free electrons' damping isn't calculated, but taken as 0.1 eV. The transitions between bands are smeared by 0.1 eV, and their lifetimes, which would smooth peaks and dips, are left out.", "A reflectance is a flat surface's at normal incidence, and the colour is that of its mirror reflection in daylight. They and ε are means over polarisations. The film is free-standing and has that mean ε, and the sunlight is AM1.5G. The sphere is far smaller than the wavelength, and a value for a range is a mean over photon energy.", "These are the figures of the magnetic order that is given, and can change much with that order. The plasma energy and colour can be far off if the moments are false.", "The lowest plasmon is taken as the first energy at which ε₁ rises through zero with an ε₂ under 2, or under 5 if that zero is sharp. The strongest peak of energy loss can lie far higher. Over 8 eV ε₁ often grazes zero, so the plasmon can be many eV wide, and another zero could have counted. Its energy hasn't been tested against measurement.", "The remaining notes are on the crystal's structure and ground state.", "r²SCAN can give a metal moments that are too large, or that the real one lacks, and can choose the wrong order."], "caution": "The crystal's structure or ground state is in some doubt; see the notes after the results.", "values": {"unscreened_plasma_energy_of_free_electrons_eV": 4.21, "least_unscreened_plasma_energy_over_polarisations_eV": 4.0, "polarisation_of_plasmon_and_onset": "none, as they are those of the mean ε", "lowest_plasmon_eV": 9.89, "interband_onset_eV": null, "reflectance_percent": {"450 nm": 61, "550 nm": 61, "633 nm": 64, "650 nm": 64}, "permittivity_at_633_nm": {"ε1": -7.8, "ε2": 27}, "interband_ε2": {"0.5 eV": 81, "0.75 eV": 61, "1 eV": 51, "1.25 eV": 40, "1.5 eV": 38, "2 eV": 25, "3 eV": 16, "5 eV": 6.9}, "plasmonic_quality_−ε1/ε2_at_633_nm": 0.29, "colour_CIELAB": {"L*": 82, "a*": 2, "b*": 1, "C*": 2}, "sunlight_absorbed_by_an_opaque_piece_percent": 35, "daylight_through_a_10_nm_film_percent": 18, "width_of_hyperbolic_range_eV": 0.0, "absorption_of_a_small_sphere_in_water_um2_per_um3": {"400 to 700 nm": 12, "700 to 1350 nm": 3.7}, "mean_interband_ε2_from_800_to_2500_nm": 53}, "structure": {"cell": {"a": 5.201, "c": 12.475}, "sites": [["Sc", "6c", 0, 0, 0.3771], ["Ru", "9d", 0.5, 0, 0.5], ["Zn", "3a", 0, 0, 0]], "relaxed_in": "r²SCAN", "starting_structure": "a calculated one from the Alexandria database"}, "ground_state": {"method": "r²SCAN", "program": "dft", "energy_above_hull_meV_per_atom": 60, "magnetic_order": "ferromagnetic"}, "notes_on_the_results": {"notes": ["The free electrons' plasma energy is 4.21 eV (4.3 across c and 4.0 along c). With the transitions between bands, the lowest plasmon lies at 9.89 eV, where the mean ε₁ rises through zero and ε₂, with the free electrons' part, is 2.0.", "The mean ε₂ of the transitions between bands is already over 1 at 0.3 eV, the lowest energy that is looked at, so no onset is given. A clear window, in which it stays under 1 just above the plasmon, is looked for only where the plasmon lies under 5 eV.", "At 633 nm, by axis, ε is −12 + 29i across c and 0.93 + 23i along c. Depending on the polarisation, it reflects 68% across c and 55% along c, a contrast of 13 points.", "The absorption of a small sphere of it in water has no strong, clear peak between 0.5 and 5 eV, but rises to 77 μm² per μm³ by 5 eV. The sphere's plasmon needs ε₁ near −3.5 and a small ε₂.", "From 1.88 eV to 2.63 eV, ε₁ is negative for one polarisation and positive for another, and that is the widest of several such stretches. But to count as hyperbolic it has to be larger in size than ε₂ in both, and no such range is 0.05 eV wide. Within that stretch it comes nearest at 2.16 eV, where ε is −9.9 + 23i across c and 3.2 + 23i along c.", "The remaining notes are on the crystal's structure and ground state.", "The ground state leaves out spin–orbit coupling, which is strong on Ru, and can change or remove the moments, and with them the order and any gap."]}, "run_times": {"this_property": ["r²SCAN single point with independent-particle optics (6 atoms, 1,024 k-points, 98 bands, k·p interpolation between the k-points, spin-polarised): 3.6 min on 4 vCPUs (Intel Xeon)."]}}